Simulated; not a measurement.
{"formula": "SnVO4", "space_group": "Cmmm", "property": "surface energy and band edges", "of": {"face": "(1 0 0)", "termination": "O, with SnVO2 at 1.35 Å beneath it as cut"}, "method": {"name": "r²SCAN+U (U = 1 eV on V) on a slab, with HSE06 for the band edges that are marked so", "program": "dft", "known_error": "Magnets with a gap are untested, and on ten faces of other crystals ionisation energies were on average 0.8 eV too low in r²SCAN and 0.4 eV off in HSE06, and up to 1.7 and 1.1 too low. No slab in those tests had a U."}, "notes": ["The slab was started in the crystal's magnetic order, and no other was tried at the face.", "The band edges are the crystal's own, and leave out the face's states in the gap.", "The moments are sizes, for each element's outermost atoms, however deep those lie. Each is within a sphere whose radius is about 0.4 of its atom's shortest bond, so a change in that bond at the face changes the value by that alone.", "The cut breaks 9.9 V–O (1.89 Å) bonds per nm², for the two new faces together.", "In the slab's middle, the orbitals that have a U started from the crystal's own filling. Near its faces they went on from a thinner slab's, which had started from that too. The free atoms were slightly shaken. The outer ions' other fillings weren't searched, and one may lie lower.", "The slab is bare and stoichiometric. A learned potential (PET-OMat) chose its cut and starting positions, from which r²SCAN+U relaxed it, with its middle held. A reconstruction may have been missed.", "The values leave out spin–orbit coupling.", "The remaining notes are on the crystal's structure and ground state.", "r²SCAN+U can choose the wrong magnetic order, or give one to a crystal that really has none.", "A U can give moments to a compound with one d electron that really has none, as it does the metal SrVO₃, and VO₂, whose ions really pair."], "caution": "Some of these results are doubtful; see the notes after them.", "values": {"surface_energy_J_per_m2": 1.28, "ionisation_energy_eV": 7.64, "electron_affinity_eV": 6.48, "ionisation_energy_hse06_eV": 8.78, "electron_affinity_hse06_eV": 6.05, "gap_at_face_eV": 1.02, "empty_surface_states_below_conduction_bottom_eV": 0.14, "tensile_surface_stress_averaged_over_directions_N_per_m": 1.5, "outer_atoms_move_out_from_slab_middle_A": {"O": 0.07}, "moment_within_spheres_of_topmost_atoms_μB": {"V": 0.8}, "their_moment_within_spheres_in_the_crystal_μB": {"V": 0.83}}, "structure": {"cell": {"a": 6.476, "b": 6.521, "c": 3.107}, "sites": [["Sn", "2a", 0, 0, 0], ["V", "2c", 0.5, 0, 0.5], ["O", "4h", 0.208, 0, 0.5], ["O", "4i", 0, 0.3138, 0]], "relaxed_in": "r²SCAN+U (U = 1 eV on V)", "starting_structure": "a calculated one from the Materials Project", "slab": {"atoms": 36, "thickness_A": 19.4, "surface_cell": {"a": 3.11, "b": 6.52, "gamma": 90.0}}}, "ground_state": {"method": "r²SCAN+U", "program": "dft", "energy_above_hull_meV_per_atom": 27, "magnetic_order": "ferromagnetic"}, "notes_on_the_results": {"notes": ["The surface energy isn't converged with thickness, or else the two slabs' spins or orbitals are in different states: a thinner slab gives 1.13 J/m².", "In HSE06 the crystal and the slab may have their open shells in different states, so its band edges are less sure.", "The surface stress isn't converged with thickness: a thinner slab gives 2.8 N/m."]}, "run_times": {"this_property": ["The learned potential PET-OMat, first guess at the structure, which DFT may not use (6 atoms): 12 s on 4 vCPUs (Intel Xeon).", "The learned potential PET-OMat, screening and relaxations of candidate slabs, 3 runs (at most 96 atoms): from 37 s (1 face) to 4.1 min (13 faces) on 16 vCPUs, summing to 5.7 min.", "r²SCAN+U relaxation in a fixed cell, 10 runs (spin-polarised): from 11 s (6 atoms, 210 k-points, 6 steps) to 1.8 min (36 atoms, 32 k-points, cell with vacuum, 7 steps) on 16 vCPUs (AMD EPYC), summing to 7.6 min.", "r²SCAN+U single point, 6 runs (spin-polarised): from 8 s (6 atoms, 224 k-points) to 26 s (18 atoms, 12 k-points, cell with vacuum) on 4 vCPUs (AMD EPYC), summing to 84 s.", "r²SCAN+U single point, 8 runs (spin-polarised, cell with vacuum): from 18 s (24 atoms, 18 k-points) to 70 s (36 atoms, 50 k-points) on 16 vCPUs (AMD EPYC), summing to 4.9 min.", "r²SCAN+U single point with band energies, 3 runs (spin-polarised, cell with vacuum): from 73 s (36 atoms, 28 k-points, bands at 38 k-points) to 1.9 min (36 atoms, 50 k-points, bands at 38 k-points) on 16 vCPUs (AMD EPYC), summing to 4.3 min.", "r²SCAN+U single point with band energies (6 atoms, 128 k-points, bands at 1 k-point, spin-polarised): 8 s on 4 vCPUs (AMD EPYC).", "HSE06 single point with band energies (6 atoms, 128 k-points, bands at 3 k-points, spin-polarised): 15 s on 16 vCPUs (AMD EPYC).", "HSE06 single point, 3 runs (spin-polarised, cell with vacuum): from 3.4 min (18 atoms, 12 k-points) to 23 min (24 atoms, 18 k-points) on 16 vCPUs (AMD EPYC), summing to 32 min.", "Together these used 15 vCPU-hours.", "These runs were for 3 cuts of its faces together."]}}